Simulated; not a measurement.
{"formula": "CsMnI2Br", "space_group": "I4cm", "property": "relaxed structure and formation energy", "method": {"name": "r²SCAN+U+rVV10 (U = 1.7 eV on Mn)", "program": "our DFT code", "known_error": "On oxides and halides with a U in our tests, it missed measured formation enthalpies by 0.03 eV per atom and volumes by 2% on average. Its competing phases and elements may have used any of our builds. Put on one zero, their energies agreed within 0.13 meV per atom in nine of ten, but about one magnetic run in fifty ended in another state."}, "notes": ["A learned potential took the relaxation's first steps, and DFT finished it. No distortion of lower symmetry was looked for, except any that an order of spins or orbitals brings, so the crystal may be unstable against one.", "The values with spin–orbit coupling rest on a further run, with no atom moved and the spins started along c. All the others leave it out. In our tests on six compounds, our DFT code and VASP differed by 0.01 eV per atom on average in the coupling's effect on the formation energy.", "The hull is built from a list of measured and predicted phases of these elements, in the same method. Most of those were relaxed by a learned potential and then loosely by DFT, which in a few left the potential's cell as it was.", "The energies of the metals with a U, and of O₂, F₂ and Cl₂, each have a shift that is fitted to measured formation enthalpies.", "The formation energy is relative to bcc Cs, Mn's fitted energy, solid I₂ and solid Br₂.", "Our list of phases has no other structure of this formula, so none was compared.", "In our tests on five chlorides and bromides, the gap in r²SCAN with a U was up to 1.5 eV too narrow.", "With spin–orbit coupling a gap in r²SCAN+U+rVV10 is usually too narrow, so it needn't be nearer the real one than the gap without.", "r²SCAN+U+rVV10 can choose the wrong magnetic order, or give one to a crystal that really has none."], "structure": {"cell": {"a": 7.806, "c": 12.359}, "sites": [["Cs", "4b", 0.5, 0, 0], ["Mn", "4a", 0, 0, 0.2026], ["I", "8c", 0.2083, 0.7083, 0.2531], ["Br", "4a", 0, 0, -0.0004]], "relaxed_in": "r²SCAN+U+rVV10 (U = 1.7 eV on Mn)", "before_relaxation": {"source": "a calculated one from the Alexandria database", "space_group": "I4cm", "cell": {"a": 7.765, "c": 13.479}, "sites": [["Cs", "4b", 0.5, 0, 0], ["Mn", "4a", 0, 0, 0.2019], ["I", "8c", 0.1972, 0.6972, 0.253], ["Br", "4a", 0, 0, 0.0171]]}}, "values": {"formation_energy_eV_per_atom": -1.327, "energy_above_hull_meV_per_atom": 59, "band_gap_eV": 2.92, "gap_is_direct": false, "least_direct_gap_eV": 3.08, "density_g_per_cm3": 4.6, "volume_Å3_per_atom": 37.66, "magnetic_order": "antiferromagnetic", "kind_of_order_is_decided_in_this_method": true, "net_moment_μB_per_formula_unit": 0.0, "formation_energy_with_spin_orbit_eV_per_atom": -1.315, "band_gap_with_spin_orbit_eV": 2.8, "dimensions_of_bonding": 3, "is_polar": true, "nearest_neighbours_Å": {"Mn–Br": 2.51, "Mn–I": 2.87, "Cs–I": 3.82}, "neighbours": {"Cs": "8 I (4 at 3.82 to 3.88 and 4 at 4.44 to 4.49 Å) and 4 Br at 3.90 Å [distorted CsI₈Br₄ cuboctahedron]", "Mn": "1 Br at 2.51 Å and 4 I at 2.87 Å [MnBrI₄ square pyramid]", "I": "2 Mn at 2.87 Å (149° apart) and 4 Cs (2 at 3.82 to 3.88 and 2 at 4.44 to 4.49 Å)", "Br": "1 Mn at 2.51 Å and 4 Cs at 3.90 Å"}, "lowest_mixture_of_other_formulas": [{"formula": "CsMnI3", "space_group": "P6_3/mmc", "share_of_atoms": 0.667, "formation_energy_eV_per_atom": -1.257, "structure_is_from": "the Materials Project"}, {"formula": "CsMnBr3", "space_group": "P6_3/mmc", "share_of_atoms": 0.333, "formation_energy_eV_per_atom": -1.643, "structure_is_from": "the Materials Project"}], "energy_above_that_mixture_meV_per_atom": 59}, "notes_on_the_results": {"notes": ["Through its 4 I and 1 Br, Mn shares corners with 4 Mn (Mn–I–Mn 149°). That count leaves out Cs.", "Occupations of the d shells' natural orbitals, out of 1 for each spin, with U = 1.7 eV on Mn: Mn, majority 1.00 × 3, 0.99 × 2 and minority 0.11, 0.08, 0.04 × 2, 0.03.", "The band gap is indirect, from a point near k = (0.5, 0, 0) to Γ. The least direct gap lies at a point near k = (0.06, 0.03, 0). Here k is in the reciprocal axes of the conventional cell."]}, "run_times": {"relaxation_and_ground_state": ["The learned potential PET-OMat, first guess at the structure, which DFT may not use (10 atoms): 12 s on 4 vCPUs (AMD EPYC).", "Our DFT code, r²SCAN+U+rVV10 single point, 10 runs (spin-polarised): from 18 s (10 atoms, 3×3×3 k-mesh, light settings) to 55 s (10 atoms, 108 k-points, light settings) on 4 vCPUs (Intel Xeon), summing to 5.2 min.", "Our DFT code, r²SCAN+U+rVV10 single point, 7 runs (spin-polarised, light settings): from 5 s (20 atoms, 16 k-points) to 28 s (20 atoms, 36 k-points) on 16 vCPUs, summing to 78 s.", "Our DFT code, r²SCAN+U+rVV10 relaxation, 4 runs (10 atoms, spin-polarised): from 7 s (5×5×5 k-mesh, 2 steps) to 23 s (3×3×3 k-mesh, 8 steps) on 16 vCPUs, summing to 55 s.", "Our DFT code, r²SCAN+U+rVV10 single point with band energies, 5 runs (10 atoms, 5×5×5 k-mesh, spin-polarised): from 21 s (bands at 21 k-points) to 27 s (bands at 35 k-points) on 16 vCPUs (Intel Xeon), summing to 1.9 min.", "Our DFT code, r²SCAN+U+rVV10 single point with band energies (10 atoms, 16 k-points, bands at 11 k-points, spin-polarised): 38 s on 4 vCPUs (Intel Xeon).", "Our DFT code, r²SCAN+U+rVV10+SOC single point with band energies, 2 runs (10 atoms, 16 k-points): 30 s (bands at 11 k-points) and 42 s (with a search for the band edges over many further k-points) on 16 vCPUs (Intel Xeon).", "Together these used 1.8 vCPU-hours."]}}